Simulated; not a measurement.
{"material": "amorphous Cu₅₈Mo₄₂", "family": "amorphous metals", "design": {"base": "Cu", "second": "Mo", "second_percent": 42, "third": null, "third_percent": 0, "fourth": null, "fourth_percent": 0}, "nominal_atomic_percent": {"Cu": 58.0, "Mo": 42.0}, "method": "One cell of this glass, which learned potentials quenched from the melt and DFT then relaxed. One cell's values scatter about the glass's. So fast a quench leaves more disorder than a real glass has, and the composition may really crystallise or unmix. VASP then calculated the cells in r²SCAN at one k-point, without spin. A cell counts as relaxed if no force is over 0.15 eV/Å. For the moduli, our DFT code relaxed the atoms of this cell further, to a tolerance of 0.01 eV/Å, in r²SCAN at one k-point, at VASP's volume and with spin treated as in VASP. No atom moved by more than 0.03 Å. Our DFT code then relaxed the atoms again under each of six strains, at ±1%. A cell gives no moduli if an atom then moves by over 0.15 Å. One k-point is coarse for a metal, so a finer mesh could move the moduli either way. The moduli are Voigt's averages, an upper bound. Neighbours are counted within the mean of their solid-angle shells, and their means are over the atoms. The mean bond length averages each kind of bond's median. The formation energy is from the elements' crystals and molecules, whose runs had their own cutoff and k-meshes, with no correction.", "check_against_measurements": {"summary": "Against measurements on amorphous metals, this method's mean error, and its root-mean-square error in a change, were: density 3% high and 9% (31 cases); Young's modulus 9% low and 17% (58 cases, and 2 with no value). Over amorphous materials of all sorts, they were 1% high and 2% for 50 bond lengths, and 1% high and 13% for 53 coordination numbers. No formation energy or thermal conductivity was compared. Magnetisations were compared almost only for alloys rich in Fe, Co and Ni. The spins start parallel, so a dilute alloy can keep a moment here and really be no ferromagnet, as Co₄₅Y₅₅ did, with 0.12 T. Moduli for which DFT relaxed the atoms under strain, as here, weren't compared with measurements. In those that were, a learned potential proposed how the atoms shift, which relaxes them less fully, and so gives stiffer values. So this record's method is probably further below measured moduli, on average, than that comparison shows.", "properties": {"density": {"bar": "missed, with an error in a change of 9%, against a bar of 5.5% and 80% for predicting no change", "least_change_taken_as_resolved": "10%"}, "Young's modulus": {"bar": "unchecked", "least_change_taken_as_resolved": "22%"}}}, "caution": "Some of these results are doubtful; see the notes after them.", "atoms_in_the_cell": {"Cu": 58, "Mo": 42}, "density_g_per_cm3": 9.422, "youngs_modulus_gpa": 114.913, "mean_coordination": 12.34, "mean_bond_length_angstrom": 2.671, "formation_energy_ev_per_atom": 0.293, "bulk_modulus_gpa": 181.331, "shear_modulus_gpa": 41.206, "failures": [], "structure_from_the_learned_potential": {"cubic_cell_side_angstrom": 11.075, "positions_angstrom": {"Cu": [[5.224, 5.737, 5.2], [5.218, 4.683, 0.406], [6.181, 2.312, 8.246], [6.187, 4.499, 7.241], [4.818, 6.561, 7.552], [2.532, 5.773, 8.452], [4.899, 7.299, 3.08], [10.776, 1.193, 1.102], [1.376, 2.24, 2.749], [4.505, 9.829, 4.41], [2.23, 4.366, 1.956], [10.362, 8.265, 6.63], [3.85, 2.617, 1.648], [6.3, 7.923, 4.808], [8.54, 4.673, 7.604], [8.653, 2.662, 9.089], [9.801, 3.436, 5.406], [5.43, 9.009, 6.684], [9.995, 2.247, 3.137], [6.802, 5.912, 9.271], [0.63, 10.137, 5.397], [7.002, 6.029, 3.383], [2.278, 9.045, 4.178], [4.61, 4.401, 8.943], [6.813, 1.384, 10.436], [9.034, 4.513, 3.341], [7.809, 2.516, 6.559], [4.858, 0.612, 0.488], [10.19, 2.037, 7.403], [3.714, 4.501, 6.723], [10.239, 10.624, 7.248], [3.778, 7.623, 5.512], [3.013, 8.432, 1.985], [0.337, 1.575, 4.921], [7.074, 6.745, 6.815], [6.828, 3.726, 10.101], [3.637, 6.242, 1.274], [2.757, 6.278, 3.636], [4.438, 2.383, 10.082], [1.167, 6.459, 1.767], [10.459, 5.691, 6.187], [0.408, 7.263, 4.463], [3.012, 4.441, 10.766], [0.383, 11.045, 3.042], [5.795, 7.319, 0.732], [8.965, 6.993, 8.29], [4.479, 6.555, 9.976], [0.328, 6.699, 8.322], [0.852, 5.142, 10.28], [1.885, 5.8, 5.85], [6.251, 2.68, 1.394], [10.788, 2.839, 10.221], [7.609, 4.702, 5.3], [0.612, 8.654, 2.455], [9.017, 0.644, 10.615], [0.489, 4.736, 3.902], [1.654, 8.057, 6.498], [10.806, 4.308, 8.192]], "Mo": [[5.478, 9.724, 2.058], [7.168, 10.298, 4.311], [0.254, 0.398, 9.605], [3.055, 3.567, 4.277], [5.76, 0.558, 6.083], [9.732, 9.693, 1.076], [5.195, 1.144, 3.308], [7.923, 0.259, 8.192], [5.043, 4.394, 3.032], [2.982, 0.988, 4.856], [2.914, 0.203, 9.457], [10.682, 7.516, 10.882], [7.011, 9.941, 11.014], [7.461, 2.291, 3.833], [0.952, 9.237, 8.722], [1.953, 3.016, 8.817], [3.186, 10.234, 6.681], [5.393, 3.034, 5.254], [2.02, 1.848, 0.188], [8.21, 7.501, 10.872], [9.644, 6.843, 2.302], [9.309, 5.106, 10.32], [8.807, 7.237, 4.795], [8.061, 0.431, 2.167], [4.169, 9.23, 10.834], [1.384, 0.81, 7.138], [6.413, 8.495, 9.028], [1.393, 3.359, 6.407], [10.691, 4.293, 1.315], [2.096, 7.54, 10.544], [7.689, 5.205, 1.101], [3.464, 8.521, 8.525], [2.934, 0.047, 2.099], [5.371, 10.881, 8.696], [1.332, 10.0, 0.369], [9.65, 9.371, 3.976], [8.984, 0.644, 5.228], [3.816, 1.898, 7.425], [8.724, 2.858, 0.893], [7.987, 9.319, 6.756], [7.621, 8.379, 2.319], [9.327, 9.38, 9.343]]}}, "structure_relaxed_by_dft": {"cubic_cell_side_angstrom": 11.079, "positions_angstrom": {"Cu": [[5.262, 5.818, 5.216], [5.228, 4.692, 0.42], [6.218, 2.361, 8.258], [6.183, 4.499, 7.181], [4.836, 6.578, 7.569], [2.564, 5.79, 8.499], [4.828, 7.29, 3.149], [10.777, 1.125, 1.12], [1.386, 2.145, 2.787], [4.417, 9.862, 4.401], [2.171, 4.264, 1.912], [10.348, 8.263, 6.702], [3.881, 2.64, 1.599], [6.376, 8.041, 4.721], [8.541, 4.625, 7.58], [8.678, 2.64, 9.083], [9.807, 3.462, 5.396], [5.466, 9.002, 6.66], [9.994, 2.174, 3.127], [6.808, 5.897, 9.194], [0.502, 10.147, 5.46], [6.995, 6.105, 3.342], [2.177, 9.163, 4.179], [4.625, 4.394, 8.928], [6.862, 1.37, 10.423], [9.032, 4.506, 3.319], [7.769, 2.481, 6.494], [4.996, 0.633, 0.524], [10.171, 2.01, 7.338], [3.714, 4.503, 6.709], [10.252, 10.648, 7.365], [3.727, 7.67, 5.493], [2.999, 8.429, 2.009], [0.266, 1.518, 4.962], [7.095, 6.807, 6.766], [6.864, 3.744, 10.135], [3.613, 6.209, 1.314], [2.69, 6.225, 3.631], [4.478, 2.382, 10.091], [1.145, 6.361, 1.73], [10.513, 5.699, 6.24], [0.417, 7.306, 4.524], [3.044, 4.447, 10.743], [0.496, 10.93, 3.075], [5.796, 7.283, 0.857], [8.975, 6.926, 8.276], [4.549, 6.587, 10.028], [0.364, 6.693, 8.364], [0.869, 5.117, 10.337], [1.912, 5.854, 5.905], [6.268, 2.731, 1.433], [10.809, 2.828, 10.211], [7.585, 4.714, 5.244], [0.562, 8.532, 2.447], [9.058, 0.581, 10.543], [0.426, 4.829, 3.931], [1.64, 8.124, 6.551], [10.808, 4.287, 8.219]], "Mo": [[5.44, 9.708, 2.073], [6.967, 10.484, 4.152], [0.332, 0.411, 9.623], [2.945, 3.57, 4.308], [5.741, 0.581, 6.08], [9.765, 9.677, 0.999], [5.101, 1.183, 3.326], [7.891, 0.22, 8.183], [4.994, 4.436, 3.069], [2.938, 1.033, 4.94], [2.992, 0.225, 9.581], [10.759, 7.52, 10.858], [7.034, 9.886, 10.987], [7.505, 2.357, 3.793], [0.994, 9.253, 8.792], [1.974, 3.003, 8.796], [3.208, 10.216, 6.711], [5.341, 3.063, 5.18], [1.999, 1.922, 0.169], [8.188, 7.423, 10.858], [9.631, 6.798, 2.182], [9.347, 5.104, 10.375], [8.858, 7.168, 4.785], [7.879, 0.526, 2.026], [4.212, 9.288, 10.87], [1.41, 0.793, 7.194], [6.446, 8.51, 9.016], [1.381, 3.383, 6.37], [10.663, 4.228, 1.368], [2.115, 7.531, 10.613], [7.676, 5.19, 1.133], [3.509, 8.52, 8.538], [3.011, 0.046, 1.98], [5.378, 10.921, 8.666], [1.313, 9.983, 0.467], [9.58, 9.298, 3.957], [8.924, 0.533, 5.232], [3.85, 1.912, 7.404], [8.727, 2.768, 0.823], [8.03, 9.392, 6.621], [7.672, 8.456, 2.326], [9.321, 9.287, 9.33]]}}, "notes_on_the_results": {"known_limit": "A later test found that the cells of amorphous Cu₅₈Mo₄₂ have partly unmixed. On average, Cu is 76% of the atoms in a cell's richer half and 37% in the other, where a random mix would give about 66% and 50%. The means over the cells may therefore depend on their size, and needn't be a uniform film's."}, "run_times": ["tight r²SCAN relaxation in our DFT code, 6 runs (100 atoms): 31 to 74 s each on 16 vCPUs (AMD EPYC, Intel Xeon).", "r²SCAN relaxations in our DFT code at a strain of each sign, 28 runs (100 atoms): 65 to 250 s each on 16 vCPUs (AMD EPYC, Intel Xeon)."]}